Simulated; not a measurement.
{"title": "Diffusion of Cd through RuTi, by Ti vacancies", "series": ["Cd in intermetallic compounds, on a host atom's site", "Guests in RuTi, on the Ti site"], "method": "Plane-wave PAW DFT in our DFT code, in a neutral periodic cell of the ideal crystal, of fixed size, at 0 K, with no zero-point energy or spin–orbit coupling. The learned potential PET-OMat-S 1.0 proposed starting structures, and gives none of the values. r²SCAN relaxed them with quicker settings: a 2×2×2 k-mesh, a smearing of 0.2 eV, coarser grids, larger cores for a host's late metals, and plane waves that fade out around 390 eV. r²SCAN's energies are single points at those structures, on a 5×5×5 mesh (interpolated from a coarser one) with that cutoff at 450 eV and a search for lower electronic and magnetic states, and are extrapolated from a smearing of 0.1 eV to none. PBEsol, RPBE and optB86b-vdW gave single points on the coarse mesh, with spin only where r²SCAN has moments and with those structures stretched to each one's own lattice, and take r²SCAN's correction for the mesh.", "search": "The potential found 8 forms and tried 45 paths between them. r²SCAN then made 8 relaxations, screened the saddles that could matter by single points, and made 2 climbing-image elastic bands, from bent starts. No saddle's vibrations were calculated. The search allows one vacancy, within 5.6 Å of the guest, and at most one host atom on a wrong site, so it leaves out clusters of vacancies. This is diffusion through the perfect lattice, while in a real film grain boundaries are often much faster.", "definitions": "The migration barrier is the highest saddle of the lowest path found on which the guest can travel without end, over the defect's lowest form. The pair has to travel as a whole, so the vacancy must also get round the guest, or leave it and come back. A binding energy is positive where the two attract. The activation energies are the highest saddle over the lone guest on its site, with and without the cost of making the vacancy, and hold at low temperature while few guests are paired. But where a vacancy costs less than the binding energy, most guests on these sites are paired in equilibrium, so the one with equilibrium vacancies counts from the pair, and equals the migration barrier. Clusters aren't allowed for. A guest that prefers another sort of site has to pay that difference too. A removed host atom goes to a reservoir at either of two limits. Each is where the host meets that pure element (hexagonal close-packed Ru; hexagonal close-packed Ti) or, if that comes first, where the other element's vacancies cost nothing. Each method has its own limits, which are named as in r²SCAN. These are outer bounds, which ignore antisites, the host's other compounds and any that the guest would form. A relaxation volume is by how much the defect would swell a free crystal, and directions are on the conventional cell's three axes.", "known_errors": "Against measurements, the main method's activation energies with equilibrium vacancies, taken at a pure element's chemical potential or midway between the two and not at these records' narrower limits, were 51% off on average (2.25 eV, and at worst 101% too high, for Mo in MoSi₂) for 10 cases in TiC, ZrC, NbC, NiAl, MoSi₂, TiSi₂, CoSi₂ and TiN, and 9 were too high. That misses our mark for the values. The other functionals erred alike. The cell's size and the search's limits explain a part. The rest, which wasn't tested, is probably that real samples are off stoichiometry, and diffuse by clusters of defects or along boundaries. So diffusion in a real film may be many decades faster. The barrier wasn't checked apart from the other terms. In tests, a final mesh 1.6 times as dense moved 9 barriers by 0.01 eV on average (0.4% of their size, and 0.03 eV at most), and 21 vacancies' formation energies by 0.03 eV on average (1.4% of their size, and 0.13 eV at most). Cells of twice the size moved 14 barriers by 0.09 eV on average (3.0% of their size, and 0.39 eV at most), and 12 vacancies' formation energies by 0.07 eV on average (2.3% of their size, and 0.29 eV at most). VASP in our DFT code's place moved 7 barriers by 0.01 eV on average (0.3% of their size, and 0.02 eV at most), and 4 vacancies' formation energies by 0.01 eV on average (0.3% of their size, and 0.02 eV at most). The search can miss a lower path or form. Of 53 routes that a test searched again, twice as hard and with other potentials, 4 ended with a saddle or a resting form over 0.1 eV lower, and 2 with one that much higher, by up to 23% of the barrier. Binding energies are less sure in proportion. The denser mesh moved 7 of them by 0.03 eV on average (9% of their size, and 0.06 eV at most), and the larger cells moved 10 by 0.04 eV (10%, and 0.14 eV at most).", "doubts": ["Some of these results are doubtful; see the notes after them."], "host": {"name": "RuTi", "structure": "CsCl type", "space_group": "Pm-3m (221)", "r²SCAN lattice constants, Å": [3.066, 3.066, 3.066], "r²SCAN bulk modulus, GPa": 229, "supercell": "108 sites, at least 13.01 Å from their images", "formation energy, eV per atom": {"r²SCAN": -0.85, "PBEsol": -0.75, "RPBE": -0.74, "optB86b-vdW": -0.76}, "r²SCAN mean Bader charges, e": {"Ru": -1.45, "Ti": 1.45}, "r²SCAN chemical potentials, in eV from the pure elements'": {"Ru-rich": {"Ru": 0.0, "Ti": -1.7}, "Ti-rich": {"Ru": -1.7, "Ti": 0.0}}}, "values": {"migration barrier, eV": {"r²SCAN": 2.54, "PBEsol": 2.58, "RPBE": 2.35, "optB86b-vdW": 2.51}, "vacancy's formation energy, eV": {"against pure Ti": {"r²SCAN": 3.86, "PBEsol": 3.66, "RPBE": 3.38, "optB86b-vdW": 3.44}, "Ru-rich": {"r²SCAN": 2.16, "PBEsol": 2.15, "RPBE": 1.9, "optB86b-vdW": 1.91}, "Ti-rich": {"r²SCAN": 3.86, "PBEsol": 3.66, "RPBE": 3.38, "optB86b-vdW": 3.44}}, "activation energy with equilibrium vacancies, eV": {"Ru-rich": {"r²SCAN": 4.92, "PBEsol": 5.08, "RPBE": 4.51, "optB86b-vdW": 4.76}, "Ti-rich": {"r²SCAN": 6.62, "PBEsol": 6.59, "RPBE": 5.99, "optB86b-vdW": 6.28}}, "binding energy of the lowest pair, eV": {"r²SCAN": -0.22, "PBEsol": -0.35, "RPBE": -0.26, "optB86b-vdW": -0.33}, "activation energy at a fixed concentration of vacancies, eV": {"r²SCAN": 2.76, "PBEsol": 2.93, "RPBE": 2.6, "optB86b-vdW": 2.85}, "r²SCAN binding energy of a pair 5.31 Å apart, eV": -0.25, "the path's highest hop that moves the guest": {"in which": "the guest moves 2.92 Å", "its top over the lowest pair, eV": {"r²SCAN": 2.25, "PBEsol": 2.33, "RPBE": 2.03, "optB86b-vdW": 2.23}}, "directions": "That barrier is for travel in all three dimensions.", "agreement": "r²SCAN, PBEsol, RPBE and optB86b-vdW put the migration barrier from 2.35 to 2.58 eV, a spread of 9% of r²SCAN's value."}, "rates": {"about": "Each is log₁₀ of a rate in s⁻¹, as ν exp(−E/kT) with that functional's energy. ν is 5.5 THz, the frequency in a sine-shaped well of the limiting hop's r²SCAN height, length and mass. That leaves out the entropy and the number of equivalent hops, which can add two or more decades, and an error of 0.1 eV is 0.75 decades at 400 °C.", "one pair's passages over the highest saddle": {"100 °C": {"r²SCAN": -21.6, "PBEsol": -22.1, "RPBE": -19.0, "optB86b-vdW": -21.2}, "400 °C": {"r²SCAN": -6.3, "PBEsol": -6.6, "RPBE": -4.8, "optB86b-vdW": -6.1}, "800 °C": {"r²SCAN": 0.8, "PBEsol": 0.6, "RPBE": 1.7, "optB86b-vdW": 1.0}}}, "the lowest form, in r²SCAN": {"form": "The guest is on a site of Ti, 0.01 Å from its centre. Empty site: Ti (4.3 Å from the guest).", "guest's nearest atoms' distances, Å": {"Ru": [2.74, 2.74, 2.74, 2.74, 2.74, 2.74, 2.75, 2.75], "Ti": [3.01, 3.01, 3.02, 3.02, 3.03, 3.03]}, "guest's Bader charge, e": 0.05, "guest's Bader volume, Å³": 14.9, "guest's moment, μB": 0.0, "relaxation volume, Å³": -2.7, "atoms around the guest (x y z from it, Å)": "Ru 1.57 1.61 1.57; Ru 1.57 -1.60 1.57; Ru 1.58 -1.58 -1.59; Ru -1.59 -1.58 1.58; Ru 1.58 1.58 -1.59; Ru -1.59 1.58 1.58; Ru -1.59 -1.58 -1.59; Ru -1.59 1.58 -1.59; Ti 0.01 -3.01 0.01; Ti 0.01 3.01 0.01; Ti 3.02 0.00 0.09; Ti 0.09 0.00 3.02; Ti -3.03 0.00 0.00; Ti -0.01 0.00 -3.03"}, "the highest saddle, in r²SCAN": {"on a hop in which": "an atom of Ti moves 2.87 Å", "that atom's nearest atoms' distances, Å": {"Ru": [2.36, 2.36, 2.38, 2.38]}, "guest's nearest atoms' distances, Å": {"Ru": [2.73, 2.73, 2.73, 2.73, 2.78, 2.78, 2.78, 2.78], "Ti": [3.01, 3.02, 3.05, 3.05, 3.08, 3.32]}, "guest's Bader charge, e": 0.07, "guest's Bader volume, Å³": 15.3, "guest's moment, μB": 0.0, "relaxation volume, Å³": 3.1, "atoms around the guest (x y z from it, Å)": "Ru -1.60 1.62 1.50; Ru -1.60 -1.62 1.50; Ru 1.58 1.75 1.37; Ru 1.58 -1.75 1.38; Ru 1.57 1.58 -1.66; Ru 1.57 -1.58 -1.66; Ru -1.59 -1.57 -1.65; Ru -1.59 1.57 -1.65; Ti -3.01 0.00 -0.05; Ti 3.02 0.00 0.00; Ti -0.03 -3.05 -0.09; Ti -0.03 3.05 -0.09; Ti -0.01 0.00 -3.08; Ti 1.52 0.00 2.96"}, "path": {"about": "Energies here are r²SCAN's with the quicker settings, over form A, which is the lowest with the final ones. These hops can be repeated without end, and each round advances the guest by 2.17 Å along [1 0 -1] on average.", "forms": {"A": {"energy, eV": 0.0, "form": "The guest is on a site of Ti, 0.01 Å from its centre. Empty site: Ti (4.3 Å from the guest)."}, "B": {"energy, eV": 0.0, "form": "The guest is on a site of Ti, 0.07 Å from its centre. Empty site: Ti (3.0 Å from the guest)."}}, "hops": [{"from": "A", "to": "B", "in which": "an atom of Ti moves 2.87 Å", "top, eV": 2.52}, {"from": "B", "to": "B", "in which": "the guest moves 2.92 Å", "top, eV": 2.22}, {"from": "B", "to": "A", "in which": "an atom of Ti moves 2.87 Å", "top, eV": 2.52}]}, "notes_on_the_results": {"doubts": ["In r²SCAN the guest and a vacancy on the Ti sites still repel by 0.25 eV when 5.31 Å apart. If that comes from the cell's size, that site's solution, binding and activation energies are off by up to as much.", "A host atom's hop limits the path, and atoms can take wrong sites well under its top. Cycles with two host atoms on wrong sites weren't tried, so the barrier is an upper bound."]}, "run_times": ["r²SCAN relaxation of the perfect supercell, in our DFT code (108 atoms): 68 s on 16 vCPUs (AMD EPYC).", "r²SCAN single points at the full cutoff, on the fine mesh with a search for lower electronic states, and on the coarse mesh, in our DFT code, 2 runs (107 to 108 atoms): 961 to 984 s each on 16 vCPUs (AMD EPYC).", "single points in PBEsol, RPBE, optB86b-vdW, in our DFT code, 2 runs (107 to 108 atoms): 192 to 217 s each on 8 vCPUs (AMD EPYC).", "relaxations of a reference crystal or molecule in each functional, in our DFT code, 8 runs (2 atoms): 6 to 22 s each on 8 vCPUs (AMD EPYC, Intel Xeon 6975P-C, Intel Xeon Platinum 8488C).", "a search for forms and paths with the learned potential PET-OMat-S 1.0, which only proposes structures (107 atoms): 528 s on 8 vCPUs (AMD EPYC).", "a stretch of the search for the lowest path, which is many r²SCAN relaxations and elastic bands, in our DFT code (107 atoms): 64 s on one H100.", "r²SCAN single points at the full cutoff, on the fine mesh with a search for lower electronic states, and on the coarse mesh, in our DFT code, 5 runs (107 to 108 atoms): 42 to 53 s each on one H100.", "single points in PBEsol, RPBE, optB86b-vdW, in our DFT code, 2 runs (107 to 108 atoms): 14 to 26 s each on one H100.", "a search for single sites' forms with the learned potential PET-OMat-S 1.0, which only proposes structures, 2 runs (107 to 108 atoms): 40 to 243 s each on 4 vCPUs (AMD EPYC).", "r²SCAN relaxations of one site, in our DFT code, 2 runs (107 to 108 atoms): 141 to 157 s each on 8 vCPUs (AMD EPYC, AMD EPYC 9755)."]}